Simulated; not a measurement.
{"reaction": "[Cu(NO₃)(H₂O)₅]⁺ + NO₃⁻ ⇌ [Cu(NO₃)₂(H₂O)₄] + H₂O", "what": "Binding of NO₃⁻, to give Cu(II) with 2 × nitrate, at a net charge of 0", "ligand": {"name": "nitrate", "as_a_neutral_molecule": "HNO₃", "SMILES_without_its_movable_protons,_and_with_its_donors_numbered": "[O-:1][N+]([O-:2])=[O:3]"}, "about": "An equilibrium in water at 25 °C and infinite dilution, of the sort that decides what wet etches, cleans and polishes dissolve and keep in solution. A complex here has one central atom, and is given in its lowest form found, with whatever number of bound waters that has. Ions and ligands are crossed to fill series, so many of these species would really precipitate, polymerise or react further, or form too slowly to be seen, and none of that is considered.", "series": ["Binding of NO₃⁻, to give M(II) with 2 × nitrate, at a net charge of 0", "Binding of L, with a charge of −1, to give Cu(II) with 2 × L, at a net charge of 0", "Binding of NO₃⁻, to give Cu(II) with n × nitrate, at a net charge of +2 − n"], "method": {"solvent": "There are two models of the water, both inside a continuum. The fuller one gives each solute 12 explicit outer waters, beyond any that are bound to its centre. The other has no outer waters. The continuum has no hydrogen bonds, and hydrates small or highly charged ions too weakly, so without outer waters a reaction that neutralises charge is often too favourable by many powers of ten.", "structures": "The learned potential OrbMol-v2, with a cheap continuum and corrections from DFT, searched the number of bound waters, the donors, the protons' places, the shape and the conformation. The lowest forms were then relaxed in B3LYP-D4 by PySCF, in C-PCM water with SMD's radii, with def2-SVP on H to F, def2-TZVP on heavier atoms (less the main groups' f functions), and diffuse functions on N, chalcogens and halogens. They were ranked by their free energy in ωB97M-V, the main method, less 8 kJ/mol for each bound water, which is our estimate of its gain from outer waters. The lowest was given outer waters, as were any close second and any likely form with one or two more bound waters, which may last only among outer ones. The lowest of those was then taken, by that method and the potential's vibrations, or by DFT's own where those were in doubt. It's used in every method. The model with no outer waters uses the form from which that cluster was begun, which needn't be its own lowest. Except under its clusters, a species is described below as it is with no outer waters.", "outer_waters": "The learned potential searched about 250 arrangements of the outer waters on that form, and B3LYP-D4 relaxed the whole of the likeliest cluster in which the solute keeps its protons and ligands. Its vibrations are from one-sided differences of DFT's forces, less the potential's estimate of their anharmonic error. A solute X has the chemical potential of X(H₂O)₁₂, less that of (H₂O)₁₂ at a twelfth of the liquid's concentration. One minimum so stands for the liquid's many arrangements. Bound waters may come off as it relaxes, which leaves more than 12 outer ones, and those further ones are subtracted at water's own chemical potential. The solute's conformation isn't searched again among the waters, so it may keep an inner hydrogen bond that they would really open. A free ligand, or an ion with only water's ligands, usually has the mean of two or three independent searches. Any CCSD(T) value with outer waters is ωB97M-V's, plus what CCSD(T) changes in the reaction without them, in which each proton is for this counted as H₃O⁺ less H₂O. There is none if a species has another form among the waters.", "free_energies": "All methods share the terms for nuclear motion: a rigid rotor with B3LYP-D4's unscaled harmonic vibrations, from differences of its forces, with Grimme's free-rotor entropy for modes under about 100 cm⁻¹. Small imaginary wavenumbers, which waters' nearly free turns often give, count as real. The terms include the spin's multiplicity and the symmetry number, which for a complex and its clusters is that of its donors on the nearest ideal polyhedron, halved if it's chiral and its ligand isn't. A linear complex has the whole molecule's, if that is larger. Other forms, conformers and orbital degeneracy aren't counted. Solutes are at 1 mol/L, and water is the pure liquid.", "energies": "Final energies are single points by PySCF, in the def2-TZVPD basis with density fitting, in SMD's continuum of water at 25 °C, with SMD18's radii for Br and I and at least 2 Å for each metal. Elements past Kr have def2's scalar-relativistic core potentials, and there is no other relativity, no spin–orbit coupling and no counterpoise correction. The second continuum is C-PCM, with 1.2 times the van der Waals radii (1.32 Å for H, and at least 2.4 Å for metals) and no surface tensions. The values in a vacuum are on the same structures. There most ions with two or more negative charges don't bind their last electrons, which only the basis holds in. Open shells are unrestricted. Several fillings of the centre's open shell were tried where its levels lie close.", "water": "With outer waters, a water molecule's chemical potential is the step from (H₂O)₁₂ to (H₂O)₁₃, by the means of about 16 searches of each. Without them, it's that of one molecule in the continuum, at 55.34 mol/L.", "properties": "Charges, spins and Wiberg's bond orders are of ωB97M-V's orbitals in SMD, in intrinsic atomic orbitals that are built on the free atoms' Hartree–Fock orbitals. The frontier levels are that calculation's too, where the lowest empty one is often a diffuse state, and the dipole is about the centre of mass.", "tests": "Of 464 species that were searched again with twice the starts, 13 came out over 14 kJ/mol lower with outer waters, which is 2.5 powers of ten in a constant, and 13 as much higher. The largest fall was 25 kJ/mol. Of 925 searches of outer waters on ions that had several, 1 ended over 25 kJ/mol above their middle one, or the lower of two. Such a stray is left out, but wouldn't be noticed in a complex with a ligand, which nearly always has only one. In 189 reactions with no outer waters, ωB97M-V/def2-QZVPPD was 2.9 kJ/mol from the main method on average (4.2% of their free energies' mean size). In 189 reactions with no outer waters, ωB97M-V by Psi4 was 0.9 kJ/mol from the main method on average (1.3% of their free energies' mean size).", "runs": "The runs below include those on rival forms, whose warnings needn't apply to the forms that are used."}, "results": [{"model": "with 12 outer waters", "equation": "[Cu(NO₃)(H₂O)₅]⁺ + NO₃⁻ ⇌ [Cu(NO₃)₂(H₂O)₄] + H₂O", "known_error": "Against 553 binding constants that were measured, or follow from measured constants, ωB97M-V's values with 12 outer waters were 2.5 powers of ten off on average (50% of their mean size), with a mean error of +1.8. The other methods' average misses were: PBE0-D3(BJ) 3.3, r²SCAN-D4 2.9, CCSD(T) 2.5 (on 131). Between like-charged cases that differ only in the ion or the ligand, the 2741 changes were off by 67% of their measured mean size, and 92% of the 1754 of a power of ten or more had the right sign. Within one oxidation state, the 2708 changes were off by 67% of their measured mean size, and 92% of the 1736 of a power of ten or more had the right sign. The check of ωB97M-V, whose marks were 2 powers of ten, 50% and 85%, was missed. For the 270 with a ligand that we class, like this one, as binding by one donor, the mean error was +0.3, with a standard deviation of 1.9. For the 47 with this case's charges, the mean error was +0.0, with a standard deviation of 2.1. For the 59 with this ion, the mean error was +2.8, with a standard deviation of 2.0. For the 27 with this ligand, the mean error was +0.6, with a standard deviation of 1.5.", "scatter": "Independent searches of one solute's outer waters scatter by about 6 kJ/mol, which here is a standard deviation of about 1.5 in the value.", "log₁₀ K of binding": {"ωB97M-V": 0.4, "PBE0-D3(BJ)": 1.5, "r²SCAN-D4": 1.3}, "agreement": "The 3 methods agree in sign, and span 1.1. They share the structures and the model of the water, whose errors aren't in that spread."}, {"model": "with no outer waters", "equation": "[Cu(NO₃)(H₂O)₅]⁺ + NO₃⁻ ⇌ [Cu(NO₃)₂(H₂O)₄] + H₂O", "known_error": "Against 553 binding constants that were measured, or follow from measured constants, ωB97M-V's values with no outer waters were 9.3 powers of ten off on average (185% of their mean size), with a mean error of +9.3. The other methods' average misses were: PBE0-D3(BJ) 10.0, r²SCAN-D4 10.1, LC-ωPBE-D3(BJ) 10.4, CCSD(T) 9.1 (on 188). Between like-charged cases that differ only in the ion or the ligand, the 2741 changes were off by 121% of their measured mean size, and 93% of the 1754 of a power of ten or more had the right sign. Within one oxidation state, the 2708 changes were off by 120% of their measured mean size, and 93% of the 1736 of a power of ten or more had the right sign. The check of ωB97M-V, whose marks were 2 powers of ten, 50% and 85%, was missed. For the 270 with a ligand that we class, like this one, as binding by one donor, the mean error was +6.9, with a standard deviation of 5.1. For the 47 with this case's charges, the mean error was +7.4, with a standard deviation of 4.2. For the 59 with this ion, the mean error was +9.6, with a standard deviation of 5.4. For the 27 with this ligand, the mean error was +2.0, with a standard deviation of 1.7.", "log₁₀ K of binding": {"ωB97M-V": 1.0, "PBE0-D3(BJ)": 1.0, "r²SCAN-D4": 2.2, "LC-ωPBE-D3(BJ)": 0.6}, "agreement": "The 4 methods agree in sign, and span 1.6, or 160% of ωB97M-V's value. They share the structures and the model of the water, whose errors aren't in that spread.", "in_another_continuum": {"ωB97M-V in C-PCM": 2.7}}], "free_energy's_parts_kJ_per_mol": {"ωB97M-V energy in a vacuum": -519.4, "ωB97M-V SMD solvation": 495.1, "B3LYP-D4 nuclear motion, with spin and symmetry": 18.7, "total with no outer waters": -5.6, "ωB97M-V change to the model with outer waters": 3.5, "total with 12 outer waters": -2.1}, "species": [{"species": "[Cu(NO₃)(H₂O)₅]⁺", "spin": "doublet", "spins_tried": ["doublet"], "ωB97M-V_⟨S²⟩": 0.751, "coordination_number": 6, "shape": "octahedral", "opposite_each_other": ["H₂O and H₂O", "H₂O and H₂O", "H₂O and O of NO₃"], "bonds_to_the_centre": [{"donor": "O of NO₃", "B3LYP-D4_lengths_Å": [2.038], "ωB97M-V_bond_orders": [0.19]}, {"donor": "H₂O", "B3LYP-D4_lengths_Å": [2.0, 2.019, 2.048, 2.313, 2.323], "ωB97M-V_bond_orders": [0.2, 0.17, 0.16, 0.07, 0.07]}], "ωB97M-V_charges_e": {"Cu": 1.46, "NO₃": -0.81, "H₂O, on average": 0.07}, "ωB97M-V_spin_on_the_centre": 0.8, "most_positive_proton": {"on": "O", "ωB97M-V_charge_e": 0.442, "B3LYP-D4_bond_length_Å": 0.972}, "ωB97M-V_levels_eV": {"highest filled": -10.658, "lowest empty": -1.08}, "ωB97M-V_dipole_D": 19.65, "ωB97M-V_SMD_solvation_energy_kJ_per_mol": -400.5, "B3LYP-D4_zero_point_energy_kJ_per_mol": 362.8, "symmetry_number": 4, "searched": {"relaxations by the learned potential": 528, "constitutions ranked by DFT": 32, "forms that DFT began to relax": 11}, "other_forms": [{"form": "[Cu(NO₃)(H₂O)₄]⁺", "spin": "doublet", "shape": "square pyramidal", "donors": {"O of NO₃": 1, "H₂O": 4}, "free_energy_above_it_with_no_outer_waters_kJ_per_mol": {"ωB97M-V": 3.7, "PBE0-D3(BJ)": 0.6, "r²SCAN-D4": 3.3, "LC-ωPBE-D3(BJ)": -2.4}}, {"form": "[Cu(NO₃)(H₂O)₃]⁺", "spin": "doublet", "shape": "square pyramidal", "donors": {"O of NO₃": 2, "H₂O": 3}, "free_energy_above_it_with_no_outer_waters_kJ_per_mol": {"ωB97M-V": 10.9, "PBE0-D3(BJ)": 6.6, "r²SCAN-D4": 6.3, "LC-ωPBE-D3(BJ)": 1.8}}], "its_clusters_with_outer_waters": [{"hydrogen_bonds_given_to_the_outer_waters": 9, "hydrogen_bonds_taken_from_them": 5, "ωB97M-V_charge_on_them_e": 0.4, "B3LYP-D4_bonds_to_the_centre_Å": {"O of NO₃": [2.087], "H₂O": [1.999, 2.0, 2.058, 2.341, 2.344]}, "ωB97M-V_chemical_potential_less_that_with_no_outer_waters_kJ_per_mol": -19.5}]}, {"species": "NO₃⁻", "spin": "singlet", "ωB97M-V_most_negative_donor's_charge_e": -0.6, "ωB97M-V_levels_eV": {"highest filled": -9.76, "lowest empty": 1.329}, "ωB97M-V_dipole_D": 0.0, "ωB97M-V_SMD_solvation_energy_kJ_per_mol": -255.6, "B3LYP-D4_zero_point_energy_kJ_per_mol": 36.6, "symmetry_number": 6, "searched": {"relaxations by the learned potential": 132, "constitutions ranked by DFT": 1, "forms that DFT began to relax": 1}, "its_clusters_with_outer_waters": [{"hydrogen_bonds_given_to_the_outer_waters": 0, "hydrogen_bonds_taken_from_them": 5, "ωB97M-V_charge_on_them_e": -0.22, "ωB97M-V_chemical_potential_less_that_with_no_outer_waters_kJ_per_mol": 8.0}, {"hydrogen_bonds_given_to_the_outer_waters": 0, "hydrogen_bonds_taken_from_them": 5, "ωB97M-V_charge_on_them_e": -0.22, "ωB97M-V_chemical_potential_less_that_with_no_outer_waters_kJ_per_mol": 6.3}, {"hydrogen_bonds_given_to_the_outer_waters": 0, "hydrogen_bonds_taken_from_them": 6, "ωB97M-V_charge_on_them_e": -0.24, "ωB97M-V_chemical_potential_less_that_with_no_outer_waters_kJ_per_mol": 8.5}]}, {"species": "[Cu(NO₃)₂(H₂O)₄]", "spin": "doublet", "spins_tried": ["doublet"], "ωB97M-V_⟨S²⟩": 0.752, "coordination_number": 6, "shape": "octahedral", "opposite_each_other": ["H₂O and H₂O", "H₂O and H₂O", "O of NO₃ and O of NO₃"], "bonds_to_the_centre": [{"donor": "O of NO₃", "B3LYP-D4_lengths_Å": [2.055, 2.055], "ωB97M-V_bond_orders": [0.18, 0.18]}, {"donor": "H₂O", "B3LYP-D4_lengths_Å": [2.001, 2.001, 2.328, 2.329], "ωB97M-V_bond_orders": [0.19, 0.19, 0.07, 0.07]}], "ωB97M-V_charges_e": {"Cu": 1.45, "NO₃, on average": -0.82, "H₂O, on average": 0.05}, "ωB97M-V_spin_on_the_centre": 0.79, "most_positive_proton": {"on": "O", "ωB97M-V_charge_e": 0.436, "B3LYP-D4_bond_length_Å": 0.972}, "ωB97M-V_levels_eV": {"highest filled": -10.49, "lowest empty": -1.036}, "ωB97M-V_dipole_D": 0.02, "ωB97M-V_SMD_solvation_energy_kJ_per_mol": -130.2, "B3LYP-D4_zero_point_energy_kJ_per_mol": 340.9, "symmetry_number": 8, "searched": {"relaxations by the learned potential": 792, "constitutions ranked by DFT": 58, "forms that DFT began to relax": 13}, "other_forms": [{"form": "[Cu(NO₃)₂(H₂O)₃]", "spin": "doublet", "shape": "square pyramidal", "donors": {"O of NO₃": 2, "H₂O": 3}, "free_energy_above_it_with_no_outer_waters_kJ_per_mol": {"ωB97M-V": -7.1, "PBE0-D3(BJ)": -8.0, "r²SCAN-D4": -7.6, "LC-ωPBE-D3(BJ)": -13.4}}, {"form": "[Cu(NO₃)₂(H₂O)₂]", "spin": "doublet", "shape": "square planar", "donors": {"O of NO₃": 2, "H₂O": 2}, "free_energy_above_it_with_no_outer_waters_kJ_per_mol": {"ωB97M-V": -0.6, "PBE0-D3(BJ)": -2.7, "r²SCAN-D4": -0.4, "LC-ωPBE-D3(BJ)": -11.7}}], "B3LYP-D4_harmonic_wavenumbers_cm⁻¹": "24 29 41 47 49 68 69 74 98 98 116 131 135 156 175 181 204 209 221 238 277 331 332 337 354 368 406 410 423 660 673 729 735 757 762 824 824 835 849 1095 1098 1315 1320 1469 1469 1574 1574 1588 1588 3455 3459 3760 3761 3774 3775 3838 3838", "B3LYP-D4_atoms_Å": "Cu 0.000 0.000 0.000; O -1.015 -1.746 0.379; N -1.701 -2.035 1.420; O -1.620 -1.321 2.436; O -2.424 -3.029 1.382; O 1.013 1.747 -0.380; N 1.704 2.033 -1.418; O 2.427 3.028 -1.380; O 1.629 1.314 -2.432; O 1.954 -1.217 -0.349; O -1.953 1.220 0.348; O -0.511 -0.242 -1.919; O 0.512 0.242 1.919; H 1.789 -2.173 -0.372; H 2.328 -1.011 -1.221; H -1.785 2.175 0.369; H -2.328 1.018 1.220; H -0.506 -1.174 -2.197; H 0.223 0.201 -2.408; H -0.219 -0.205 2.408; H 0.504 1.173 2.197", "forms_compared_with_outer_waters": {"about": "Each is from its own search, and as DFT left it. Their free energies are by ωB97M-V and the learned potential's vibrations, and are unsure by about 10 kJ/mol. ", "forms": [{"form": "[Cu(NO₃)₂(H₂O)₄]", "spin": "doublet", "shape": "octahedral", "donors": {"O of NO₃": 2, "H₂O": 4}, "free_energy_kJ_per_mol": 0}, {"form": "[Cu(NO₃)₂(H₂O)₃]", "spin": "doublet", "shape": "square pyramidal", "donors": {"O of NO₃": 2, "H₂O": 3}, "free_energy_kJ_per_mol": 5}]}, "its_clusters_with_outer_waters": [{"hydrogen_bonds_given_to_the_outer_waters": 7, "hydrogen_bonds_taken_from_them": 6, "ωB97M-V_charge_on_them_e": 0.3, "B3LYP-D4_bonds_to_the_centre_Å": {"O of NO₃": [2.393, 2.435], "H₂O": [1.999, 2.004, 2.005, 2.018]}, "ωB97M-V_chemical_potential_less_that_with_no_outer_waters_kJ_per_mol": -17.4}], "the_first_cluster's_B3LYP-D4_atoms_Å": "Cu 0.000 0.000 0.000; O -0.900 -1.489 1.643; N -1.141 -1.287 2.852; O -0.468 -0.445 3.496; O -2.050 -1.927 3.419; O 0.883 1.727 -1.472; N 2.047 2.144 -1.266; O 2.231 3.248 -0.709; O 3.029 1.451 -1.613; O 1.672 -1.100 0.113; O -1.723 1.021 -0.093; O -0.539 -1.146 -1.547; O 0.651 1.120 1.548; H 2.045 -1.290 -0.783; H 2.414 -0.779 0.709; H -1.706 1.789 0.535; H -2.537 0.465 0.116; H -0.944 -2.014 -1.268; H -1.127 -0.755 -2.257; H 0.402 0.596 2.349; H 0.100 1.943 1.610; O -1.471 4.771 -2.597; H -1.850 3.859 -2.589; H -0.890 4.797 -3.372; O -1.133 3.131 1.433; H -1.557 3.552 2.194; H -0.788 3.859 0.837; O -3.528 -2.955 1.114; H -2.807 -3.226 0.500; H -3.063 -2.748 1.949; O -0.028 4.859 -0.252; H 0.767 4.312 -0.438; H -0.534 4.856 -1.101; O 3.607 -0.340 1.735; H 4.198 -1.081 1.934; H 4.176 0.333 1.281; O -1.438 -3.516 -0.664; H -1.555 -4.204 -1.337; H -0.596 -3.740 -0.186; O -2.569 2.248 -2.414; H -3.525 2.365 -2.302; H -2.256 1.862 -1.560; O -1.952 -0.162 -3.565; H -2.760 -0.668 -3.739; H -2.261 0.728 -3.269; O 0.919 -3.772 0.659; H 1.588 -4.315 0.215; H 1.222 -2.844 0.534; O -3.909 -0.356 0.367; H -3.800 -1.316 0.602; H -4.473 -0.346 -0.421; O 2.044 -1.717 -2.502; H 2.186 -2.665 -2.646; H 1.071 -1.615 -2.427; O 5.042 1.508 0.324; H 4.407 1.608 -0.419; H 5.063 2.378 0.751"}], "run_times": ["a search by a learned potential (OrbMol-v2, with a cheap continuum), with single points by B3LYP-D4 in C-PCM water in PySCF, 3 runs (3 to 20 atoms): 18 to 357 s each on 8 vCPUs (AMD EPYC).", "relaxation of the likeliest forms by B3LYP-D4 in C-PCM water, in PySCF, 3 runs (18 to 20 atoms): 236 to 791 s each on 8 vCPUs (AMD EPYC, Intel Xeon).", "a search by a learned potential (OrbMol-v2, with a cheap continuum), with single points and forces by B3LYP-D4 in C-PCM water in PySCF, 2 runs (20 atoms): 457 to 459 s each on 8 vCPUs (AMD EPYC).", "relaxation of the likeliest forms by B3LYP-D4 in C-PCM water, in PySCF, 2 runs (3 to 4 atoms): 17 to 21 s each on 4 vCPUs (AMD EPYC).", "vibrations by B3LYP-D4 in C-PCM water, in PySCF, 2 runs (3 to 4 atoms): 5 to 14 s each on 4 vCPUs (AMD EPYC, Intel Xeon).", "def2-TZVPD single points in PySCF, in four functionals in SMD water, and in ωB97M-V also in C-PCM and a vacuum, 12 runs (3 to 21 atoms): 11 to 1,379 s each on 4 vCPUs (AMD EPYC, Intel Xeon).", "vibrations by B3LYP-D4 in C-PCM water, in PySCF, 6 runs (14 to 21 atoms): 251 to 754 s each on 16 vCPUs (AMD EPYC, Intel Xeon).", "a search of outer waters by a learned potential (OrbMol-v2, with a cheap continuum), 6 runs (40 to 57 atoms): 620 to 1,249 s each on 32 vCPUs (AMD EPYC).", "relaxation with outer waters by B3LYP-D4 in C-PCM water, in PySCF, 3 runs (54 to 57 atoms): 1,038 to 2,299 s each on 32 vCPUs (AMD EPYC).", "vibrations with outer waters by B3LYP-D4 in C-PCM water, in PySCF, 12 runs (40 to 57 atoms): 1,091 to 2,215 s each on 32 vCPUs (AMD EPYC, Intel Xeon).", "def2-TZVPD single points in PySCF, in three functionals in SMD water, 3 runs (54 to 57 atoms): 1,250 to 1,379 s each on 32 vCPUs (AMD EPYC).", "relaxation with outer waters by B3LYP-D4 in C-PCM water, in PySCF, 3 runs (40 atoms): 320 to 703 s each on 16 vCPUs (AMD EPYC, Intel Xeon).", "def2-TZVPD single points in PySCF, in three functionals in SMD water, 3 runs (40 atoms): 1,095 to 1,129 s each on 8 vCPUs (Intel Xeon).", "a search by a learned potential (OrbMol-v2, with a cheap continuum), with single points by B3LYP-D4 in C-PCM water in PySCF (21 atoms): 294 s on 16 vCPUs (Intel Xeon).", "relaxation of the likeliest forms by B3LYP-D4 in C-PCM water, in PySCF, 2 runs (21 atoms): 684 to 1,164 s each on 16 vCPUs (AMD EPYC).", "a search by a learned potential (OrbMol-v2, with a cheap continuum), with single points and forces by B3LYP-D4 in C-PCM water in PySCF, 2 runs (21 atoms): 569 to 601 s each on 16 vCPUs (AMD EPYC)."]}